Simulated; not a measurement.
{"formula": "Ti5NbMn6", "space_group": "Immm", "property": "relaxed structure and formation energy", "method": {"name": "r²SCAN", "program": "dft", "known_error": "On magnetic metals in our tests, it missed measured formation enthalpies by 0.08 eV per atom and volumes by 2% on average. Its competing phases and elements may have used any of our builds. Put on one zero, their energies agreed within 0.13 meV per atom in nine of ten, but about one magnetic run in fifty ended in another state."}, "notes": ["A learned potential took the relaxation's first steps, and DFT finished it. No distortion of lower symmetry was looked for, except any that an order of spins or orbitals brings, so the crystal may be unstable against one.", "In our tests the cohesive energies of 22 transition metals missed by 0.4 eV per atom on average, and a compound carries its elements' errors in proportion.", "The states at the Fermi level are averaged over about 0.1 eV.", "A label such as Ti1 counts that element's sites, in the structure's order.", "The formation energy is relative to ω-Ti (lower in r²SCAN than its usual form), bcc Nb and antiferromagnetic δ-Mn (lower in r²SCAN than its usual form).", "Our list of phases has no other structure of this formula, so none was compared.", "r²SCAN can give a metal moments that are too large, or that the real one lacks, and can choose the wrong order."], "values": {"formation_energy_eV_per_atom": -0.099, "energy_above_hull_meV_per_atom": 17, "cohesive_energy_eV_per_atom": 4.2, "band_gap_eV": 0.0, "states_at_fermi_level_per_eV_per_atom": 0.77, "unenhanced_sommerfeld_coefficient_mJ_per_K2_per_mol_of_atoms": 1.82, "density_g_per_cm3": 6.67, "volume_Å3_per_atom": 13.73, "magnetic_order": "ferrimagnetic", "kind_of_order_is_decided_in_this_method": true, "net_moment_μB_per_formula_unit": 4.19, "dimensions_of_bonding": 3, "is_polar": false, "nearest_neighbours_Å": {"Ti–Mn": 2.58, "Nb–Mn": 2.61}, "neighbours": {"Ti1": "8 Mn at 2.61 Å, 4 Ti at 3.01 Å and 2 Nb at 3.02 Å", "Ti2": "8 Mn (2 at 2.58, 4 at 2.61 and 2 at 2.65 Å), 4 Ti (2 at 2.99 and 2 at 3.02 Å) and 2 Nb at 3.05 Å", "Ti3": "8 Mn (6 at 2.61 and 2 at 2.62 Å) and 6 Ti (2 at 2.99, 2 at 3.01 and 2 at 3.02 Å)", "Nb": "8 Mn at 2.61 Å and 6 Ti (2 at 3.02 and 4 at 3.05 Å)", "Mn1": "6 Ti (4 at 2.61 and 2 at 2.65 Å), 2 Nb at 2.61 Å and 6 Mn (1 at 3.01 and 5 at 3.02 Å)", "Mn2": "7 Ti (1 at 2.58, 5 at 2.61 and 1 at 2.62 Å), 1 Nb at 2.61 Å and 6 Mn (1 at 3.01 and 5 at 3.02 Å)"}, "lowest_mixture_of_other_formulas": [{"formula": "TiMn", "space_group": "Pm-3m", "share_of_atoms": 0.667, "formation_energy_eV_per_atom": -0.124, "structure_is_by_analogy": true}, {"formula": "TiMn2", "space_group": "P6_3/mmc", "share_of_atoms": 0.25, "formation_energy_eV_per_atom": -0.134, "structure_is_from": "the Materials Project"}, {"formula": "Nb", "share_of_atoms": 0.083}], "energy_above_that_mixture_meV_per_atom": 17}, "structure": {"cell": {"a": 4.265, "b": 6.034, "c": 12.808}, "sites": [["Ti", "2a", 0, 0, 0], ["Ti", "4i", 0, 0, 0.3295], ["Ti", "4j", 0.5, 0, 0.166], ["Nb", "2d", 0.5, 0, 0.5], ["Mn", "4h", 0, 0.2495, 0.5], ["Mn", "8l", 0, 0.2502, 0.1666]], "relaxed_in": "r²SCAN", "before_relaxation": {"source": "a guess, made by putting other elements into another crystal's structure, and relaxing or resizing it with learned potentials", "space_group": "Immm", "cell": {"a": 4.278, "b": 6.052, "c": 12.835}, "sites": [["Ti", "2a", 0, 0, 0], ["Ti", "4i", 0, 0, 0.329], ["Ti", "4j", 0.5, 0, 0.167], ["Nb", "2d", 0.5, 0, 0.5], ["Mn", "4h", 0, 0.2508, 0.5], ["Mn", "8l", 0, 0.2499, 0.1664]]}}, "notes_on_the_results": {"notes": ["The hull is built from a list of measured and predicted phases of these elements, in the same method. Most of those were relaxed by a learned potential and then loosely by DFT, which in a few left the potential's cell as it was. Where a further search of such a phase's structure and magnetic order ended lower and lowers the hull, that result counts.", "The relaxed crystal is itself among the listed phases, one built by analogy with a form of Ti₅NbIr₆."]}, "run_times": {"relaxation_and_ground_state": ["The learned potential PET-OMat, first guess at the structure, which DFT may not use (12 atoms): 11 s on 4 vCPUs (AMD EPYC).", "r²SCAN single point (12 atoms, 64 k-points, spin-polarised): 35 s on 4 vCPUs (AMD EPYC).", "r²SCAN single point (12 atoms, 243 k-points, spin-polarised, light settings): 26 s on 16 vCPUs (AMD EPYC).", "r²SCAN relaxation, 3 runs (spin-polarised, 7 steps): from 24 s (12 atoms, 243 k-points) to 47 s (24 atoms, 120 k-points) on 16 vCPUs (AMD EPYC), summing to 1.9 min.", "r²SCAN single point, 39 runs (12 atoms, 243 k-points, light settings): from 14 s to 77 s (spin-polarised) on 4 vCPUs (AMD EPYC), summing to 26 min.", "r²SCAN single point, 41 runs (spin-polarised): from 10 s (12 atoms, 243 k-points, light settings) to 50 s (24 atoms, 270 k-points) on 16 vCPUs, summing to 16 min.", "r²SCAN relaxation (12 atoms, 192 k-points, spin-polarised, 10 steps): 8.0 min on 16 vCPUs (AMD EPYC).", "r²SCAN single point with band energies (12 atoms, 540 k-points, bands at 210 k-points, spin-polarised): 40 s on 16 vCPUs (AMD EPYC).", "Together these used 9.0 vCPU-hours."]}}